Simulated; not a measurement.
{"material": "V on BP(110)", "family": "semiconductors under one contact", "design": {"semiconductor": "BP", "face": "(110)", "contact": "V"}, "name": "V on BP(110)", "semiconductor": "BP", "semiconductor_face": "(110)", "contact": "V", "contact_structure": "bcc", "contact_space_group": "Im-3m", "spin": "none, so any magnetic order is left out", "terminating_element": null, "segregated_element": null, "method": "Periodic cells of alternating semiconductor and contact, each with two interfaces and its own orientation of the contact, which takes the strain. The learned potential PET-MAD chose each cell's endings and arrangement. Our DFT code then relaxed all but the semiconductor's middle in r²SCAN (PAW, 480 eV). A barrier joins r²SCAN's Fermi level to the bulk's HSE06 band edges through the electrostatic potential in that middle, with spin–orbit coupling in the valence edge. It and the interface energy are means of the cell's two interfaces. The interface energy is against the bulk semiconductor and the strained contact, whose strain energy is the learned potential's, at the chemical potentials given, which are in the middle of any range that is left free, and against the pure element for any added atoms. That with no reservoir has each cell at the potentials that favour it least, of those that the two crystals allow. A relaxation has settled once its forces are under 0.12 eV/Å and the next step promises under 0.03 eV, or once they are under 0.35 eV/Å and two steps have gained under 0.03 eV.", "check_against_measurements": {"summary": "The calculated electron barriers were compared with 84 published values, for cleanly laid metals and a few silicides on 16 semiconductors, and their difference between two semiconductors under one contact was 0.42 eV off (root mean square), or 0.38 eV without two partly finished cases. Diamond, SiC, GaN and ZnO were then set aside, as their barriers had been 0.6 to 1.2 eV off in separate checks of changing the contact, and on the other eleven it was 0.30 eV off, against 0.58 eV for predicting none, with barriers that were 0.16 eV too low on average, and nearly 0.4 eV on ZnS, ZnTe and CdTe. The difference between two contacts on one III–V crystal was worse than predicting none, and so was that between two nitrides or other such compounds on Si or Ge. On Ge, counting a later comparison, six of the seven contacts that were calculated under 0.35 eV measure 0.49 to 0.60. The ordered alloys, InAs, GaSb, AlSb, AlP, BP, BAs, BeTe, CdSe, the polar faces of CdS, compound contacts on any of these but Si and Ge, hole barriers, interface energies and the effect of changing the face are unchecked.", "properties": {"electron barrier": {"bar": "missed, with an error in a change of 0.42 eV, against a bar of 0.40 and 1.50 for predicting no change, once two partly finished cases are counted", "least_change_taken_as_resolved": "0.45 eV"}}, "failed": {"a barrier's change between two contacts on one III–V crystal": "an error in a change of 0.22 eV, against a bar of 0.40 and 0.17 for predicting no change", "a barrier's change between two nitrides or other such compounds on Si or Ge": "an error in a change of 0.36 eV, against a bar of 0.40 and 0.26 for predicting no change"}}, "notes": ["every interface is clean and at 0 K; the search lets the outer 3 to 4 Å of each crystal mix, which for a reactive metal can take up most or all of the contact, as that may be only 11 Å thick", "the search is short and can miss the lowest arrangement, and the barriers have no image lowering or band bending", "the k-mesh is shifted to leave out the zone's centre, so states at a band's very edge aren't sampled; a negative barrier means that the Fermi level lies in the band, and its size is rough", "VASP supplied the band edges' small steps from the k-mesh to the true extrema, and the spin–orbit shift"], "caution": "Some of these results are doubtful; see the notes after them.", "electron_barrier_eV": 1.02, "hole_barrier_eV": 0.93, "hse06_band_gap_eV": 1.95, "interface_energy_J_per_m2": 0.77, "interface_energy_with_no_reservoir_J_per_m2": 0.89, "values_are": "means over the cells", "cells_without_a_result": 0, "barrier_standard_error_eV": 0.15, "barrier_standard_error_is": "from these cells' scatter", "chemical_potentials_against_the_elements_eV": {"B": -0.48, "P": -0.48, "V": 0.0}, "cells": [{"contact_face": "(110)", "contact_strains_percent": [1.3, 1.3], "area_angstrom2": 58.1, "formula": "B47P48V66", "electron_barrier_eV": 0.95, "hole_barrier_eV": 1.0, "interface_energy_J_per_m2": 0.97, "k_mesh": [4, 4, 1], "largest_force_eV_per_angstrom": 0.056, "relaxation_settled": true, "thickest_mixed_layer_angstrom": 0.6, "contact_atoms": 66, "contact_atoms_over_3.6_angstrom_from_the_semiconductors": 45, "structure_from_the_learned_potential": {"lattice_angstrom": [[6.409, 4.532, 0.0], [-6.409, 4.532, 0.0], [3.033, 1.678, 34.364]], "species": ["V", "V", "V", "V", "V", "V", "V", "V", "V", "V", "V", "V", "V", "V", "V", "V", "V", "V", "B", "V", "P", "P", "P", "B", "B", "B", "P", "P", "P", "B", "B", "B", "P", "P", "B", "B", "P", "B", "P", "B", "P", "B", "P", "B", "P", "B", "P", "B", "P", "B", "P", "B", "P", "B", "P", "B", "P", "B", "P", "B", "P", "B", "P", "B", "P", "B", "P", "B", "P", "B", "P", "B", "P", "B", "P", "B", "P", "B", "P", "B", "P", "B", "P", "B", "P", "B", "P", "B", "P", "B", "P", "B", "P", "B", "P", "B", "P", "B", "P", "P", "B", "B", "P", "B", "P", "B", "P", "P", "P", "V", "B", "P", "P", "V", "B", "B", "V", "V", "V", "V", "V", "V", "V", "V", "V", "V", "V", "V", "V", "V", "V", "V", "V", "V", "V", "V", "V", "V", "V", "V", "V", "V", "V", "V", "V", "V", "V", "V", "V", "V", "V", "V", "V", "V", "V", "V", "V", "V", "V", "V", "V"], "cartesian_positions_angstrom": [[-1.831, 4.568, -13.024], [-1.153, 7.088, -13.018], [-4.764, 3.524, -13.014], [-4.085, 6.083, -13.011], [-2.617, 2.023, -12.94], [3.102, 4.078, -12.921], [0.252, 3.035, -12.908], [0.971, 5.516, -12.896], [-0.488, 0.543, -12.886], [-3.337, 4.181, -11.131], [-2.469, 6.638, -11.08], [0.288, 7.454, -10.906], [-1.269, 2.591, -10.84], [2.412, 6.067, -10.798], [1.668, 3.462, -10.774], [0.977, 0.995, -10.776], [-0.454, 5.073, -10.77], [4.613, 4.62, -10.731], [-1.431, 6.918, -9.075], [-3.183, 5.602, -9.066], [-3.159, 3.184, -9.019], [3.257, 3.558, -8.947], [0.003, 3.389, -8.9], [1.516, 6.755, -8.86], [-1.566, 2.053, -8.808], [1.582, 2.285, -8.808], [0.086, 8.097, -8.735], [1.578, 5.643, -7.261], [-1.55, 5.682, -7.27], [-0.008, 4.508, -7.235], [3.206, 4.537, -7.204], [-3.196, 4.532, -7.214], [1.596, 1.175, -7.177], [4.81, 5.644, -7.165], [0.011, 0.043, -7.116], [1.598, 6.775, -5.628], [-0.005, 3.405, -5.611], [-1.604, 6.802, -5.63], [-3.205, 3.392, -5.635], [-1.599, 2.272, -5.599], [3.209, 3.403, -5.617], [1.618, 2.294, -5.582], [0.012, 7.917, -5.583], [-3.205, 4.532, -4.006], [1.602, 5.665, -4.006], [0.0, 0.0, -4.006], [-1.602, 5.665, -4.006], [0.0, 4.532, -4.006], [-1.602, 1.133, -4.006], [3.205, 4.532, -4.006], [1.602, 1.133, -4.006], [-1.602, 6.798, -2.403], [-3.205, 3.399, -2.403], [1.602, 2.266, -2.403], [0.0, 7.931, -2.403], [1.602, 6.798, -2.403], [0.0, 3.399, -2.403], [-1.602, 2.266, -2.403], [3.205, 3.399, -2.403], [-6.409, 4.532, -0.801], [-1.602, 5.665, -0.801], [3.205, 4.532, -0.801], [1.602, 1.133, -0.801], [-3.205, 4.532, -0.801], [1.602, 5.665, -0.801], [0.0, 4.532, -0.801], [-1.602, 1.133, -0.801], [1.602, 2.266, 0.801], [0.0, 7.931, 0.801], [-1.602, 2.266, 0.801], [3.205, 3.399, 0.801], [-1.602, 6.798, 0.801], [-3.205, 3.399, 0.801], [1.602, 6.798, 0.801], [0.0, 3.399, 0.801], [3.205, 4.532, 2.403], [1.602, 1.133, 2.403], [0.0, 4.532, 2.403], [-1.602, 1.133, 2.403], [0.0, 0.0, 2.403], [-1.602, 5.665, 2.403], [-3.205, 4.532, 2.403], [1.602, 5.665, 2.403], [-1.602, 2.266, 4.006], [3.205, 3.399, 4.006], [1.602, 6.798, 4.006], [0.0, 3.399, 4.006], [1.602, 2.266, 4.006], [0.0, 7.931, 4.006], [-1.602, 6.798, 4.006], [-3.205, 3.399, 4.006], [-0.004, 4.511, 5.623], [-1.599, 1.152, 5.626], [-3.243, 4.536, 5.605], [1.61, 5.607, 5.577], [3.238, 4.528, 5.617], [1.603, 1.166, 5.642], [0.003, 0.028, 5.582], [-1.62, 5.629, 5.607], [0.023, 7.845, 7.071], [1.614, 6.713, 7.13], [-1.651, 2.353, 7.198], [-3.286, 3.417, 7.204], [-1.636, 6.705, 7.214], [3.25, 3.431, 7.249], [1.629, 2.331, 7.273], [-0.01, 3.434, 7.285], [1.551, 5.672, 8.889], [-1.765, 1.483, 8.94], [-1.294, 8.099, 8.93], [0.006, 4.451, 8.956], [1.702, 1.374, 8.986], [-1.662, 5.618, 8.969], [-4.994, 3.597, 8.986], [3.215, 4.616, 9.238], [-0.091, 0.724, 9.598], [-3.172, 4.683, 10.69], [-1.003, 3.153, 10.736], [-2.558, 7.22, 10.797], [-0.203, 5.831, 10.794], [2.623, 6.688, 10.803], [1.71, 4.117, 10.851], [4.624, 5.089, 11.149], [0.304, 8.204, 11.151], [1.05, 1.603, 11.19], [-1.734, 5.186, 12.879], [-2.432, 2.714, 12.938], [0.365, 3.738, 12.951], [1.128, 6.205, 12.974], [2.579, 2.178, 12.998], [3.172, 4.694, 13.035], [-4.515, 4.176, 13.043], [-1.056, 7.673, 13.068], [-0.34, 1.186, 13.164], [-2.444, 7.213, 15.104], [4.665, 5.21, 15.127], [-0.31, 5.706, 15.081], [0.428, 8.22, 15.144], [1.132, 1.697, 15.118], [1.822, 4.216, 15.084], [2.546, 6.729, 15.1], [-3.136, 4.702, 15.082], [-1.028, 3.216, 15.088], [-1.009, 7.728, 17.205], [-0.3, 1.194, 17.204], [1.122, 6.22, 17.205], [-4.566, 4.208, 17.216], [2.548, 2.202, 17.195], [3.258, 4.718, 17.206], [-2.431, 2.693, 17.207], [-1.722, 5.204, 17.206], [0.413, 3.711, 17.203], [0.409, 8.254, 19.29], [1.131, 1.711, 19.313], [2.569, 6.719, 19.306], [-3.134, 4.709, 19.312], [-2.454, 7.234, 19.302], [4.69, 5.218, 19.325], [-0.996, 3.187, 19.324], [-0.294, 5.724, 19.291], [1.844, 4.212, 19.319]]}, "structure_relaxed_in_r2scan": {"lattice_angstrom": [[6.409, 4.532, 0.0], [-6.409, 4.532, 0.0], [3.012, 1.646, 34.171]], "species": ["V", "V", "V", "V", "V", "V", "V", "V", "V", "V", "V", "V", "V", "V", "V", "V", "V", "V", "B", "V", "P", "P", "P", "B", "B", "B", "P", "P", "P", "B", "B", "B", "P", "P", "B", "B", "P", "B", "P", "B", "P", "B", "P", "B", "P", "B", "P", "B", "P", "B", "P", "B", "P", "B", "P", "B", "P", "B", "P", "B", "P", "B", "P", "B", "P", "B", "P", "B", "P", "B", "P", "B", "P", "B", "P", "B", "P", "B", "P", "B", "P", "B", "P", "B", "P", "B", "P", "B", "P", "B", "P", "B", "P", "B", "P", "B", "P", "B", "P", "P", "B", "B", "P", "B", "P", "B", "P", "P", "P", "V", "B", "P", "P", "V", "B", "B", "V", "V", "V", "V", "V", "V", "V", "V", "V", "V", "V", "V", "V", "V", "V", "V", "V", "V", "V", "V", "V", "V", "V", "V", "V", "V", "V", "V", "V", "V", "V", "V", "V", "V", "V", "V", "V", "V", "V", "V", "V", "V", "V", "V", "V"], "cartesian_positions_angstrom": [[-1.822, 4.536, -13.025], [-1.093, 7.082, -13.028], [-4.733, 3.512, -13.01], [-4.04, 6.076, -13.022], [-2.607, 2.003, -12.92], [3.123, 4.095, -12.931], [0.263, 3.003, -12.902], [0.996, 5.484, -12.869], [-0.457, 0.552, -12.893], [-3.324, 4.223, -11.094], [-2.463, 6.668, -11.165], [0.351, 7.463, -10.951], [-1.256, 2.652, -10.826], [2.467, 6.026, -10.757], [1.692, 3.449, -10.746], [1.006, 0.979, -10.749], [-0.404, 5.064, -10.788], [4.665, 4.681, -10.722], [-1.439, 7.232, -9.39], [-3.113, 5.703, -9.052], [-3.163, 3.236, -8.949], [3.283, 3.677, -8.978], [0.002, 3.398, -8.881], [1.513, 6.798, -8.875], [-1.602, 2.031, -8.833], [1.574, 2.29, -8.786], [0.11, 8.184, -8.781], [1.552, 5.665, -7.268], [-1.595, 5.61, -7.189], [-0.023, 4.495, -7.218], [3.188, 4.556, -7.209], [-3.201, 4.503, -7.181], [1.601, 1.178, -7.17], [4.804, 5.654, -7.171], [0.01, 0.054, -7.125], [1.585, 6.773, -5.623], [0.002, 3.393, -5.605], [-1.606, 6.802, -5.627], [-3.223, 3.374, -5.61], [-1.604, 2.274, -5.598], [3.204, 3.409, -5.618], [1.619, 2.285, -5.578], [0.005, 7.921, -5.594], [-3.205, 4.532, -4.006], [1.602, 5.665, -4.006], [0.0, 0.0, -4.006], [-1.602, 5.665, -4.006], [0.0, 4.532, -4.006], [-1.602, 1.133, -4.006], [3.205, 4.532, -4.006], [1.602, 1.133, -4.006], [-1.602, 6.798, -2.403], [-3.205, 3.399, -2.403], [1.602, 2.266, -2.403], [0.0, 7.931, -2.403], [1.602, 6.798, -2.403], [0.0, 3.399, -2.403], [-1.602, 2.266, -2.403], [3.205, 3.399, -2.403], [-6.409, 4.532, -0.801], [-1.602, 5.665, -0.801], [3.205, 4.532, -0.801], [1.602, 1.133, -0.801], [-3.205, 4.532, -0.801], [1.602, 5.665, -0.801], [0.0, 4.532, -0.801], [-1.602, 1.133, -0.801], [1.602, 2.266, 0.801], [0.0, 7.931, 0.801], [-1.602, 2.266, 0.801], [3.205, 3.399, 0.801], [-1.602, 6.798, 0.801], [-3.205, 3.399, 0.801], [1.602, 6.798, 0.801], [0.0, 3.399, 0.801], [3.205, 4.532, 2.403], [1.602, 1.133, 2.403], [0.0, 4.532, 2.403], [-1.602, 1.133, 2.403], [0.0, 0.0, 2.403], [-1.602, 5.665, 2.403], [-3.205, 4.532, 2.403], [1.602, 5.665, 2.403], [-1.602, 2.266, 4.006], [3.205, 3.399, 4.006], [1.602, 6.798, 4.006], [0.0, 3.399, 4.006], [1.602, 2.266, 4.006], [0.0, 7.931, 4.006], [-1.602, 6.798, 4.006], [-3.205, 3.399, 4.006], [-0.005, 4.513, 5.625], [-1.604, 1.154, 5.62], [-3.242, 4.537, 5.602], [1.602, 5.617, 5.583], [3.231, 4.532, 5.619], [1.605, 1.168, 5.639], [-0.0, 0.033, 5.586], [-1.619, 5.634, 5.606], [0.021, 7.868, 7.072], [1.607, 6.732, 7.122], [-1.648, 2.344, 7.187], [-3.279, 3.425, 7.2], [-1.621, 6.718, 7.206], [3.245, 3.441, 7.254], [1.632, 2.33, 7.279], [-0.013, 3.429, 7.285], [1.537, 5.658, 8.865], [-1.754, 1.482, 8.908], [-1.311, 8.063, 8.95], [-0.019, 4.438, 8.952], [1.671, 1.371, 8.979], [-1.689, 5.604, 8.952], [-4.96, 3.58, 8.971], [3.196, 4.618, 9.186], [-0.102, 0.708, 9.589], [-3.177, 4.657, 10.692], [-1.038, 3.162, 10.716], [-2.538, 7.177, 10.804], [-0.187, 5.813, 10.757], [2.596, 6.688, 10.784], [1.696, 4.073, 10.844], [4.575, 5.074, 11.113], [0.307, 8.204, 11.138], [1.028, 1.583, 11.21], [-1.699, 5.152, 12.887], [-2.389, 2.716, 12.916], [0.434, 3.732, 12.925], [1.153, 6.199, 12.976], [2.6, 2.162, 12.977], [3.225, 4.69, 13.0], [-4.495, 4.161, 13.034], [-1.022, 7.646, 13.03], [-0.318, 1.167, 13.166], [-2.381, 7.183, 15.013], [4.732, 5.222, 15.068], [-0.255, 5.691, 15.008], [0.47, 8.188, 15.085], [1.198, 1.677, 15.062], [1.905, 4.228, 14.982], [2.594, 6.747, 15.023], [-3.092, 4.674, 15.023], [-0.955, 3.226, 15.005], [-0.966, 7.707, 17.087], [-0.254, 1.193, 17.105], [1.154, 6.175, 17.107], [-4.545, 4.172, 17.146], [2.587, 2.195, 17.088], [3.318, 4.702, 17.088], [-2.404, 2.672, 17.124], [-1.687, 5.172, 17.103], [0.449, 3.689, 17.07], [0.42, 8.223, 19.166], [1.137, 1.688, 19.187], [2.584, 6.654, 19.182], [-3.127, 4.676, 19.19], [-2.429, 7.225, 19.166], [4.704, 5.184, 19.195], [-0.993, 3.132, 19.219], [-0.287, 5.675, 19.156], [1.842, 4.163, 19.179]]}}, {"contact_face": "(110)", "contact_strains_percent": [1.3, 1.3], "area_angstrom2": 58.1, "formula": "B48P48V66", "electron_barrier_eV": 0.81, "hole_barrier_eV": 1.14, "interface_energy_J_per_m2": 0.99, "rough_electron_barriers_at_the_semiconductors_upper_and_lower_faces_from_the_field_in_its_middle_eV": [0.56, 1.06], "k_mesh": [4, 4, 1], "largest_force_eV_per_angstrom": 0.069, "relaxation_settled": true, "thickest_mixed_layer_angstrom": 0.6, "contact_atoms": 66, "contact_atoms_over_3.6_angstrom_from_the_semiconductors": 44, "structure_from_the_learned_potential": {"lattice_angstrom": [[6.409, 4.532, 0.0], [-6.409, 4.532, 0.0], [1.054, -0.831, 34.445]], "species": ["V", "V", "V", "V", "V", "V", "V", "V", "V", "V", "V", "V", "V", "V", "V", "V", "V", "V", "B", "B", "P", "V", "P", "B", "B", "P", "P", "P", "P", "B", "B", "P", "P", "B", "B", "B", "P", "B", "P", "B", "P", "B", "P", "B", "P", "B", "P", "B", "P", "B", "P", "B", "P", "B", "P", "B", "P", "B", "P", "B", "P", "B", "P", "B", "P", "B", "P", "B", "P", "B", "P", "B", "P", "B", "P", "B", "P", "B", "P", "B", "P", "B", "P", "B", "P", "B", "P", "B", "P", "B", "P", "B", "P", "B", "P", "B", "P", "B", "P", "P", "B", "B", "B", "B", "P", "P", "P", "B", "P", "P", "P", "P", "B", "B", "V", "V", "B", "V", "V", "V", "V", "V", "V", "V", "V", "V", "V", "V", "V", "V", "V", "V", "V", "V", "V", "V", "V", "V", "V", "V", "V", "V", "V", "V", "V", "V", "V", "V", "V", "V", "V", "V", "V", "V", "V", "V", "V", "V", "V", "V", "V", "V"], "cartesian_positions_angstrom": [[-3.197, 6.029, -13.086], [-3.197, 2.959, -13.02], [-1.032, 4.519, -12.977], [-5.362, 4.517, -12.975], [1.042, 2.996, -12.969], [-1.025, 7.527, -12.968], [3.212, 4.536, -12.95], [-1.073, 1.468, -12.929], [1.088, 6.0, -12.929], [3.213, 2.894, -11.094], [-3.194, 4.552, -11.067], [-1.18, 3.028, -10.931], [1.197, 7.56, -10.926], [1.058, 1.463, -10.886], [-1.039, 5.993, -10.88], [1.164, 4.499, -10.776], [5.263, 4.496, -10.777], [3.215, 6.01, -10.728], [1.696, 2.776, -9.309], [-1.686, 7.306, -9.307], [-3.199, 3.343, -9.045], [-3.2, 5.853, -8.943], [3.211, 3.925, -8.966], [1.529, 6.675, -8.916], [-1.519, 2.149, -8.914], [-0.006, 3.517, -8.888], [0.016, 8.044, -8.888], [-1.552, 1.177, -7.219], [1.561, 5.708, -7.218], [0.026, 0.007, -7.207], [-0.018, 4.54, -7.205], [-1.631, 5.619, -7.179], [-4.771, 5.62, -7.182], [-3.202, 4.463, -7.149], [3.209, 4.658, -7.165], [1.576, 6.805, -5.6], [0.014, 3.402, -5.607], [-1.615, 6.8, -5.613], [-3.202, 3.354, -5.6], [-1.57, 2.272, -5.6], [3.206, 3.412, -5.631], [1.619, 2.268, -5.614], [-0.01, 7.935, -5.608], [-3.205, 4.532, -4.006], [1.602, 5.665, -4.006], [0.0, 0.0, -4.006], [-1.602, 5.665, -4.006], [0.0, 4.532, -4.006], [-1.602, 1.133, -4.006], [3.205, 4.532, -4.006], [1.602, 1.133, -4.006], [-1.602, 6.798, -2.403], [-3.205, 3.399, -2.403], [1.602, 2.266, -2.403], [0.0, 7.931, -2.403], [1.602, 6.798, -2.403], [0.0, 3.399, -2.403], [-1.602, 2.266, -2.403], [3.205, 3.399, -2.403], [-6.409, 4.532, -0.801], [-1.602, 5.665, -0.801], [3.205, 4.532, -0.801], [1.602, 1.133, -0.801], [-3.205, 4.532, -0.801], [1.602, 5.665, -0.801], [0.0, 4.532, -0.801], [-1.602, 1.133, -0.801], [1.602, 2.266, 0.801], [0.0, 7.931, 0.801], [-1.602, 2.266, 0.801], [3.205, 3.399, 0.801], [-1.602, 6.798, 0.801], [-3.205, 3.399, 0.801], [1.602, 6.798, 0.801], [0.0, 3.399, 0.801], [3.205, 4.532, 2.403], [1.602, 1.133, 2.403], [0.0, 4.532, 2.403], [-1.602, 1.133, 2.403], [0.0, 0.0, 2.403], [-1.602, 5.665, 2.403], [-3.205, 4.532, 2.403], [1.602, 5.665, 2.403], [-1.602, 2.266, 4.006], [3.205, 3.399, 4.006], [1.602, 6.798, 4.006], [0.0, 3.399, 4.006], [1.602, 2.266, 4.006], [0.0, 7.931, 4.006], [-1.602, 6.798, 4.006], [-3.205, 3.399, 4.006], [-0.002, 4.531, 5.609], [-1.604, 1.142, 5.619], [-3.238, 4.53, 5.608], [1.615, 5.635, 5.607], [3.233, 4.529, 5.609], [1.6, 1.142, 5.62], [-0.002, 0.023, 5.596], [-1.62, 5.636, 5.608], [-0.003, 7.871, 7.119], [-1.594, 6.732, 7.192], [1.588, 6.732, 7.192], [-1.609, 2.312, 7.201], [1.603, 2.314, 7.203], [-0.003, 3.407, 7.208], [-3.243, 3.414, 7.226], [3.236, 3.414, 7.228], [-0.006, 4.342, 8.889], [1.57, 5.563, 8.935], [-1.579, 5.562, 8.934], [-1.625, 1.432, 8.943], [1.618, 1.436, 8.947], [-3.232, 4.607, 8.931], [3.223, 4.607, 8.928], [-1.433, 7.984, 9.021], [1.426, 7.986, 9.021], [-0.005, 0.483, 9.573], [2.213, 3.634, 10.762], [-2.223, 3.633, 10.765], [-0.006, 2.248, 10.866], [-0.006, 5.236, 10.892], [2.132, 6.622, 11.04], [-2.144, 6.621, 11.038], [4.339, 5.063, 11.054], [-4.352, 5.061, 11.056], [-0.005, 8.16, 11.258], [-0.008, 3.658, 12.95], [2.119, 2.16, 13.003], [-2.135, 2.161, 13.004], [2.13, 5.132, 13.023], [-2.146, 5.132, 13.022], [4.25, 3.65, 13.102], [-4.267, 3.651, 13.103], [-0.008, 6.605, 13.142], [-0.009, 0.696, 13.165], [2.127, 3.664, 15.138], [-2.16, 6.674, 15.17], [-0.007, 5.164, 15.134], [-0.009, 2.168, 15.137], [-4.279, 5.184, 15.171], [-2.144, 3.665, 15.138], [4.26, 5.185, 15.176], [-0.009, 8.191, 15.209], [2.142, 6.675, 15.168], [2.124, 2.162, 17.257], [-2.146, 5.181, 17.259], [-0.004, 3.666, 17.246], [-0.008, 0.651, 17.27], [-4.283, 3.666, 17.264], [-2.146, 2.16, 17.26], [4.262, 3.667, 17.276], [-0.004, 6.689, 17.263], [2.128, 5.18, 17.261], [-4.303, 5.188, 19.352], [-2.143, 3.672, 19.333], [-0.013, 2.162, 19.371], [-0.012, 8.203, 19.385], [2.134, 6.692, 19.376], [4.264, 5.176, 19.368], [-2.145, 6.706, 19.357], [0.016, 5.187, 19.348], [2.131, 3.672, 19.38]]}, "structure_relaxed_in_r2scan": {"lattice_angstrom": [[6.409, 4.532, 0.0], [-6.409, 4.532, 0.0], [1.061, -0.914, 34.222]], "species": ["V", "V", "V", "V", "V", "V", "V", "V", "V", "V", "V", "V", "V", "V", "V", "V", "V", "V", "B", "B", "P", "V", "P", "B", "B", "P", "P", "P", "P", "B", "B", "P", "P", "B", "B", "B", "P", "B", "P", "B", "P", "B", "P", "B", "P", "B", "P", "B", "P", "B", "P", "B", "P", "B", "P", "B", "P", "B", "P", "B", "P", "B", "P", "B", "P", "B", "P", "B", "P", "B", "P", "B", "P", "B", "P", "B", "P", "B", "P", "B", "P", "B", "P", "B", "P", "B", "P", "B", "P", "B", "P", "B", "P", "B", "P", "B", "P", "B", "P", "P", "B", "B", "B", "B", "P", "P", "P", "B", "P", "P", "P", "P", "B", "B", "V", "V", "B", "V", "V", "V", "V", "V", "V", "V", "V", "V", "V", "V", "V", "V", "V", "V", "V", "V", "V", "V", "V", "V", "V", "V", "V", "V", "V", "V", "V", "V", "V", "V", "V", "V", "V", "V", "V", "V", "V", "V", "V", "V", "V", "V", "V", "V"], "cartesian_positions_angstrom": [[-3.19, 6.124, -13.068], [-3.194, 3.04, -12.962], [-1.039, 4.597, -12.935], [-5.351, 4.601, -12.915], [1.029, 3.086, -12.933], [-1.021, 7.612, -12.926], [3.201, 4.612, -12.904], [-1.093, 1.562, -12.861], [1.102, 6.091, -12.873], [3.204, 2.954, -11.074], [-3.196, 4.623, -11.033], [-1.207, 3.109, -10.882], [1.221, 7.645, -10.874], [1.033, 1.531, -10.888], [-1.022, 6.069, -10.891], [1.166, 4.595, -10.753], [5.254, 4.595, -10.751], [3.207, 6.036, -10.725], [1.717, 2.876, -9.355], [-1.714, 7.408, -9.356], [-3.201, 3.36, -9.023], [-3.203, 5.869, -8.906], [3.206, 4.018, -8.972], [1.516, 6.634, -8.949], [-1.515, 2.101, -8.95], [0.015, 3.504, -8.873], [-0.012, 8.035, -8.871], [-1.548, 1.177, -7.225], [1.551, 5.709, -7.225], [0.023, -0.007, -7.192], [-0.02, 4.526, -7.194], [-1.632, 5.597, -7.159], [-4.775, 5.596, -7.159], [-3.204, 4.436, -7.154], [3.206, 4.668, -7.164], [1.576, 6.804, -5.601], [0.013, 3.396, -5.602], [-1.616, 6.797, -5.613], [-3.204, 3.352, -5.592], [-1.575, 2.272, -5.602], [3.205, 3.414, -5.635], [1.617, 2.265, -5.613], [-0.012, 7.928, -5.601], [-3.205, 4.532, -4.006], [1.602, 5.665, -4.006], [0.0, 0.0, -4.006], [-1.602, 5.665, -4.006], [0.0, 4.532, -4.006], [-1.602, 1.133, -4.006], [3.205, 4.532, -4.006], [1.602, 1.133, -4.006], [-1.602, 6.798, -2.403], [-3.205, 3.399, -2.403], [1.602, 2.266, -2.403], [0.0, 7.931, -2.403], [1.602, 6.798, -2.403], [0.0, 3.399, -2.403], [-1.602, 2.266, -2.403], [3.205, 3.399, -2.403], [-6.409, 4.532, -0.801], [-1.602, 5.665, -0.801], [3.205, 4.532, -0.801], [1.602, 1.133, -0.801], [-3.205, 4.532, -0.801], [1.602, 5.665, -0.801], [0.0, 4.532, -0.801], [-1.602, 1.133, -0.801], [1.602, 2.266, 0.801], [0.0, 7.931, 0.801], [-1.602, 2.266, 0.801], [3.205, 3.399, 0.801], [-1.602, 6.798, 0.801], [-3.205, 3.399, 0.801], [1.602, 6.798, 0.801], [0.0, 3.399, 0.801], [3.205, 4.532, 2.403], [1.602, 1.133, 2.403], [0.0, 4.532, 2.403], [-1.602, 1.133, 2.403], [0.0, 0.0, 2.403], [-1.602, 5.665, 2.403], [-3.205, 4.532, 2.403], [1.602, 5.665, 2.403], [-1.602, 2.266, 4.006], [3.205, 3.399, 4.006], [1.602, 6.798, 4.006], [0.0, 3.399, 4.006], [1.602, 2.266, 4.006], [0.0, 7.931, 4.006], [-1.602, 6.798, 4.006], [-3.205, 3.399, 4.006], [-0.001, 4.531, 5.618], [-1.606, 1.147, 5.618], [-3.234, 4.528, 5.607], [1.617, 5.638, 5.61], [3.232, 4.528, 5.607], [1.604, 1.147, 5.618], [-0.001, 0.027, 5.599], [-1.618, 5.638, 5.61], [-0.001, 7.872, 7.1], [-1.587, 6.741, 7.188], [1.583, 6.74, 7.188], [-1.614, 2.31, 7.202], [1.61, 2.31, 7.202], [-0.002, 3.402, 7.221], [-3.234, 3.425, 7.228], [3.231, 3.426, 7.228], [-0.002, 4.294, 8.918], [1.578, 5.538, 8.946], [-1.584, 5.537, 8.948], [-1.629, 1.43, 8.925], [1.622, 1.435, 8.928], [-3.222, 4.604, 8.89], [3.217, 4.604, 8.89], [-1.419, 7.977, 9.014], [1.417, 7.98, 9.014], [-0.003, 0.494, 9.602], [2.226, 3.598, 10.761], [-2.236, 3.603, 10.769], [-0.007, 2.285, 10.818], [-0.004, 5.228, 10.881], [2.128, 6.625, 11.044], [-2.137, 6.625, 11.046], [4.334, 5.063, 11.037], [-4.347, 5.065, 11.038], [-0.008, 8.157, 11.278], [-0.004, 3.662, 12.878], [2.111, 2.149, 12.965], [-2.128, 2.146, 12.967], [2.138, 5.12, 12.99], [-2.147, 5.122, 12.984], [4.243, 3.653, 13.092], [-4.257, 3.648, 13.082], [-0.006, 6.585, 13.125], [-0.014, 0.704, 13.158], [2.136, 3.653, 15.034], [-2.156, 6.669, 15.106], [0.001, 5.161, 15.042], [-0.011, 2.169, 15.04], [-4.284, 5.179, 15.096], [-2.15, 3.661, 15.022], [4.264, 5.185, 15.114], [-0.004, 8.181, 15.185], [2.146, 6.684, 15.105], [2.121, 2.15, 17.134], [-2.14, 5.198, 17.104], [-0.0, 3.675, 17.083], [-0.003, 0.645, 17.204], [-4.274, 3.682, 17.173], [-2.145, 2.154, 17.153], [4.262, 3.67, 17.206], [0.01, 6.708, 17.174], [2.134, 5.191, 17.154], [-4.303, 5.193, 19.218], [-2.125, 3.686, 19.169], [-0.007, 2.17, 19.233], [-0.008, 8.22, 19.288], [2.149, 6.699, 19.258], [4.265, 5.193, 19.259], [-2.144, 6.726, 19.213], [0.033, 5.195, 19.194], [2.131, 3.686, 19.235]]}}, {"contact_face": "(110)", "contact_strains_percent": [-6.9, -6.9], "area_angstrom2": 43.6, "formula": "B38P41V44", "electron_barrier_eV": 1.3, "hole_barrier_eV": 0.65, "interface_energy_J_per_m2": 0.36, "rough_electron_barriers_at_the_semiconductors_upper_and_lower_faces_from_the_field_in_its_middle_eV": [1.55, 1.04], "k_mesh": [6, 4, 1], "largest_force_eV_per_angstrom": 0.108, "relaxation_settled": true, "thickest_mixed_layer_angstrom": 0.8, "contact_atoms": 44, "contact_atoms_over_3.6_angstrom_from_the_semiconductors": 24, "structure_from_the_learned_potential": {"lattice_angstrom": [[3.205, 4.532, 0.0], [-6.409, 4.532, 0.0], [0.687, -3.137, 34.386]], "species": ["V", "V", "V", "V", "V", "V", "V", "V", "P", "V", "V", "V", "V", "V", "V", "P", "P", "B", "P", "B", "B", "P", "B", "B", "P", "P", "B", "P", "P", "B", "B", "P", "B", "B", "P", "B", "P", "B", "P", "B", "P", "B", "P", "B", "P", "B", "P", "B", "P", "B", "P", "B", "P", "B", "P", "B", "P", "B", "P", "B", "P", "B", "P", "B", "P", "B", "P", "B", "P", "B", "P", "B", "P", "B", "P", "B", "P", "B", "P", "B", "P", "B", "P", "B", "P", "P", "B", "B", "P", "B", "P", "P", "V", "V", "V", "V", "V", "V", "P", "V", "V", "V", "V", "V", "V", "V", "V", "V", "V", "V", "V", "V", "V", "V", "V", "V", "V", "V", "V", "V", "V", "V", "V"], "cartesian_positions_angstrom": [[-3.966, 6.59, -14.769], [-5.431, 4.42, -14.67], [-3.092, 4.291, -14.59], [0.078, 2.141, -14.566], [-1.535, 6.608, -14.537], [1.712, 4.368, -14.52], [-0.729, 4.355, -14.446], [-2.295, 2.064, -14.431], [-3.14, 7.738, -12.923], [-3.007, 5.48, -12.416], [-0.153, 0.916, -12.302], [0.074, 5.482, -12.296], [-4.142, 3.158, -12.177], [1.077, 3.149, -12.173], [-1.539, 3.202, -12.092], [-4.795, 5.714, -10.538], [-1.559, 5.671, -10.473], [-3.17, 4.471, -10.456], [-1.63, 1.172, -10.422], [-0.011, 4.432, -10.408], [-0.006, 0.081, -10.329], [-3.196, 7.928, -8.846], [-4.797, 6.802, -8.833], [-1.588, 6.81, -8.83], [-3.202, 3.424, -8.828], [0.007, 3.386, -8.806], [-1.612, 2.29, -8.789], [-4.802, 5.666, -7.226], [-1.595, 5.67, -7.222], [0.006, -0.003, -7.217], [-3.201, 4.544, -7.212], [-1.6, 1.133, -7.206], [0.006, 4.534, -7.204], [-1.599, 6.8, -5.612], [-3.201, 3.401, -5.614], [1.605, 2.267, -5.615], [-3.201, 7.931, -5.613], [-1.6, 2.266, -5.605], [0.002, 3.398, -5.608], [-3.205, 4.532, -4.006], [-1.602, 5.665, -4.006], [0.0, 0.0, -4.006], [-4.807, 5.665, -4.006], [0.0, 4.532, -4.006], [-1.602, 1.133, -4.006], [-1.602, 6.798, -2.403], [-3.205, 3.399, -2.403], [1.602, 2.266, -2.403], [-3.205, 7.931, -2.403], [-1.602, 2.266, -2.403], [0.0, 3.399, -2.403], [-3.205, 4.532, -0.801], [-1.602, 5.665, -0.801], [0.0, 0.0, -0.801], [-4.807, 5.665, -0.801], [0.0, 4.532, -0.801], [-1.602, 1.133, -0.801], [-1.602, 6.798, 0.801], [-3.205, 3.399, 0.801], [1.602, 2.266, 0.801], [-3.205, 7.931, 0.801], [-1.602, 2.266, 0.801], [0.0, 3.399, 0.801], [-3.205, 4.532, 2.403], [-1.602, 5.665, 2.403], [0.0, 0.0, 2.403], [-4.807, 5.665, 2.403], [0.0, 4.532, 2.403], [-1.602, 1.133, 2.403], [-1.602, 6.798, 4.006], [-3.205, 3.399, 4.006], [1.602, 2.266, 4.006], [-3.205, 7.931, 4.006], [-1.602, 2.266, 4.006], [0.0, 3.399, 4.006], [-3.216, 4.521, 5.617], [-1.617, 5.657, 5.624], [0.002, -0.004, 5.605], [-4.811, 5.663, 5.608], [-0.002, 4.547, 5.604], [-1.595, 1.136, 5.604], [-1.616, 2.31, 7.177], [-3.222, 3.39, 7.199], [1.597, 2.272, 7.21], [-3.198, 7.923, 7.226], [-0.003, 3.43, 7.221], [-1.598, 6.781, 7.244], [3.158, 4.518, 8.797], [-1.589, 1.197, 8.802], [0.025, 4.547, 8.822], [-4.851, 5.763, 8.898], [-1.568, 5.768, 9.0], [1.578, 3.432, 10.41], [-1.052, 3.44, 10.47], [-2.215, 7.922, 10.49], [-3.309, 5.692, 10.627], [-0.032, 1.198, 10.645], [0.205, 5.743, 10.729], [-3.229, 3.463, 11.233], [0.798, 2.331, 12.764], [2.369, 4.61, 12.774], [-4.802, 4.628, 12.839], [-1.64, 2.334, 12.854], [-3.235, 6.931, 12.898], [-0.007, 4.55, 12.901], [-2.355, 4.668, 13.019], [-0.884, 6.834, 13.048], [-4.048, 5.757, 15.188], [-3.218, 3.492, 15.218], [-0.788, 3.47, 15.182], [-0.014, 1.223, 15.157], [-2.443, 8.04, 15.184], [-1.62, 5.754, 15.267], [0.815, 5.749, 15.187], [1.591, 3.485, 15.164], [-4.848, 4.643, 17.518], [-0.82, 6.888, 17.441], [-1.589, 2.357, 17.506], [2.39, 4.621, 17.545], [-3.248, 6.894, 17.53], [-2.415, 4.629, 17.479], [0.014, 4.604, 17.526], [0.786, 2.355, 17.549]]}, "structure_relaxed_in_r2scan": {"lattice_angstrom": [[3.205, 4.532, 0.0], [-6.409, 4.532, 0.0], [0.683, -3.158, 34.33]], "species": ["V", "V", "V", "V", "V", "V", "V", "V", "P", "V", "V", "V", "V", "V", "V", "P", "P", "B", "P", "B", "B", "P", "B", "B", "P", "P", "B", "P", "P", "B", "B", "P", "B", "B", "P", "B", "P", "B", "P", "B", "P", "B", "P", "B", "P", "B", "P", "B", "P", "B", "P", "B", "P", "B", "P", "B", "P", "B", "P", "B", "P", "B", "P", "B", "P", "B", "P", "B", "P", "B", "P", "B", "P", "B", "P", "B", "P", "B", "P", "B", "P", "B", "P", "B", "P", "P", "B", "B", "P", "B", "P", "P", "V", "V", "V", "V", "V", "V", "P", "V", "V", "V", "V", "V", "V", "V", "V", "V", "V", "V", "V", "V", "V", "V", "V", "V", "V", "V", "V", "V", "V", "V", "V"], "cartesian_positions_angstrom": [[-3.966, 6.618, -14.689], [-5.407, 4.424, -14.583], [-3.094, 4.299, -14.543], [0.09, 2.186, -14.514], [-1.544, 6.623, -14.487], [1.73, 4.393, -14.46], [-0.723, 4.379, -14.445], [-2.3, 2.077, -14.422], [-3.131, 7.77, -12.831], [-3.02, 5.512, -12.355], [-0.151, 0.974, -12.29], [0.043, 5.52, -12.258], [-4.117, 3.14, -12.178], [1.08, 3.133, -12.147], [-1.561, 3.231, -12.082], [-4.81, 5.712, -10.515], [-1.554, 5.658, -10.433], [-3.171, 4.449, -10.456], [-1.635, 1.192, -10.398], [0.001, 4.422, -10.4], [-0.028, 0.036, -10.377], [-3.205, 7.925, -8.852], [-4.8, 6.792, -8.828], [-1.594, 6.803, -8.82], [-3.209, 3.421, -8.817], [0.006, 3.383, -8.799], [-1.618, 2.292, -8.781], [-4.804, 5.662, -7.22], [-1.6, 5.668, -7.212], [0.001, -0.004, -7.227], [-3.207, 4.539, -7.209], [-1.604, 1.131, -7.203], [0.001, 4.527, -7.204], [-1.601, 6.797, -5.609], [-3.203, 3.4, -5.61], [1.601, 2.264, -5.613], [-3.204, 7.931, -5.616], [-1.602, 2.264, -5.604], [0.001, 3.398, -5.605], [-3.205, 4.532, -4.006], [-1.602, 5.665, -4.006], [0.0, 0.0, -4.006], [-4.807, 5.665, -4.006], [0.0, 4.532, -4.006], [-1.602, 1.133, -4.006], [-1.602, 6.798, -2.403], [-3.205, 3.399, -2.403], [1.602, 2.266, -2.403], [-3.205, 7.931, -2.403], [-1.602, 2.266, -2.403], [0.0, 3.399, -2.403], [-3.205, 4.532, -0.801], [-1.602, 5.665, -0.801], [0.0, 0.0, -0.801], [-4.807, 5.665, -0.801], [0.0, 4.532, -0.801], [-1.602, 1.133, -0.801], [-1.602, 6.798, 0.801], [-3.205, 3.399, 0.801], [1.602, 2.266, 0.801], [-3.205, 7.931, 0.801], [-1.602, 2.266, 0.801], [0.0, 3.399, 0.801], [-3.205, 4.532, 2.403], [-1.602, 5.665, 2.403], [0.0, 0.0, 2.403], [-4.807, 5.665, 2.403], [0.0, 4.532, 2.403], [-1.602, 1.133, 2.403], [-1.602, 6.798, 4.006], [-3.205, 3.399, 4.006], [1.602, 2.266, 4.006], [-3.205, 7.931, 4.006], [-1.602, 2.266, 4.006], [0.0, 3.399, 4.006], [-3.21, 4.516, 5.609], [-1.616, 5.656, 5.618], [0.003, -0.005, 5.608], [-4.804, 5.66, 5.607], [-0.001, 4.547, 5.602], [-1.594, 1.137, 5.601], [-1.617, 2.31, 7.167], [-3.219, 3.42, 7.239], [1.595, 2.275, 7.208], [-3.196, 7.92, 7.223], [-0.005, 3.426, 7.212], [-1.589, 6.782, 7.225], [3.159, 4.494, 8.815], [-1.586, 1.192, 8.776], [0.044, 4.52, 8.833], [-4.842, 5.761, 8.895], [-1.59, 5.768, 8.977], [1.568, 3.423, 10.446], [-1.024, 3.482, 10.504], [-2.229, 7.921, 10.519], [-3.304, 5.74, 10.62], [-0.071, 1.245, 10.63], [0.175, 5.762, 10.703], [-3.224, 3.495, 11.211], [0.807, 2.346, 12.776], [2.375, 4.66, 12.809], [-4.794, 4.648, 12.838], [-1.64, 2.36, 12.84], [-3.209, 6.973, 12.902], [-0.007, 4.567, 12.91], [-2.338, 4.667, 13.009], [-0.895, 6.87, 13.018], [-4.007, 5.768, 15.182], [-3.215, 3.506, 15.231], [-0.781, 3.484, 15.169], [-0.003, 1.254, 15.131], [-2.44, 8.084, 15.172], [-1.615, 5.779, 15.224], [0.801, 5.781, 15.175], [1.603, 3.513, 15.173], [-4.829, 4.669, 17.528], [-0.815, 6.903, 17.488], [-1.608, 2.371, 17.519], [2.392, 4.633, 17.525], [-3.229, 6.908, 17.544], [-2.4, 4.647, 17.468], [0.015, 4.609, 17.523], [0.798, 2.362, 17.551]]}}], "notes_on_the_results": {"notes": ["in cell 3 the two interfaces together are rich in the semiconductor's anions, as the search could choose among a face's endings and add atoms; a real contact with fewer to draw on could have another barrier", "the search could add or remove atoms at the chemical potentials given, as if from a reservoir, and the interface energy includes what that gained; had the two crystals been their only source, with pure elements left over, the same cells would give 0.89 J/m², or less if those elements reacted in turn"]}, "run_times": ["structure search with the learned potential PET-MAD, 3 runs (123 to 162 atoms): 737 to 832 s each on 16 vCPUs (AMD EPYC, Intel Xeon).", "r²SCAN relaxation in our DFT code, 3 runs (123 to 162 atoms): 80 to 222 s each on 16 vCPUs (AMD EPYC).", "r²SCAN single point in our DFT code (161 atoms): 863 s on 16 vCPUs (AMD EPYC).", "r²SCAN single point in our DFT code, 2 runs (123 to 162 atoms): 140 to 217 s each on 16 vCPUs (AMD EPYC)."]}